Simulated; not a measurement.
{"material": "A free film of hexagonal (P-3m1) La2O3 with (11-20) faces, 7 layers of cations thick, at its crystal's own lattice, bare", "series": ["A free film of hexagonal (P-3m1) La2O3 with (11-20) faces, at its crystal's own lattice, bare. What changes is the thickness."], "method": "Plane-wave PAW DFT in VASP 6.6.1, with static nuclei and a 600 eV cutoff, on a neutral periodic film of La14O21 with 14 Å of vacuum and a dipole correction. It was cut from the crystal's r²SCAN+rVV10 structure (indexed on a cell of 3.927, 3.927 and 6.079 Å at 90.0°, 90.0° and 120.0°), with a face of 6.079 × 6.803 Å at 90.0°. Energies are on a 2×1 k-mesh that is shifted off Γ. Levels are on a 2×2 one with Γ, which can miss a band's edge, and so are HSE06's energies, as differences from r²SCAN+rVV10's. One-shot HSE06 is HSE06's energy and levels on r²SCAN+rVV10's orbitals, without self-consistency. There is no vibrational energy, substrate or electrode. The learned potential PET-MAD, with an electrostatic term of ours, relaxed 245 arrangements of a face on 1 cut between the layers of cations, with the inside held, and then 34 whole films. With its steps, r²SCAN+rVV10 relaxed 3 structures, and this is the lowest that keeps the phase. The others ended +0.03 and +0.05 eV from it. No larger cell was searched, and no other phase unless the film fell into it. Every atom was free, with no symmetry. The other functionals' values are single points on that structure and on its crystal's. By our own marks, a film keeps its phase if at most a twentieth of its middle layers' bonds break, as few are new, and as vectors they lie within 0.35 Å of the crystal's on average. A bond that moves by over 1.2 Å counts as broken.", "known_errors": ["r²SCAN+rVV10's bare surface energies, as means over Wulff shapes, against 17 measured on oxides, nearly all by calorimetry on powders: 28% off on average (our mark is 25%), and 7 are too large in size; the changes between them are 79% off (mark 50%), and 37 of 49 go the right way. This missed our marks. The measurements disagree too: monoclinic ZrO2 has 3.45 J/m² by its heat of solution (Radha et al., 2009), and 1.93 by that of adsorbing water (Drazin and Castro, 2015).", "r²SCAN+rVV10's shifts of the outer atoms, against 18 from diffraction on TiO2, Al2O3, MgO and ZnO: 64% off on average (our mark is 40%), and 12 are too large in size; 16 of 18 have the right sign. This missed our marks.", "The crystals' ionisation energies in HSE06, one-shot or self-consistent, against 9 from photoemission on oxides and GaN: 7% off on average (our mark is 10%), and 3 are too large in size; the changes between them are 71% off (mark 50%), and 24 of 27 go the right way. This missed our marks.", "A search with twice the effort, from another seed, found a lower form, by over 0.02 J/m², in 0 of 40 bare films that keep their phase. The largest gain was 0.00 J/m², or 0% of their mean surface energy.", "The records give the forms so found, but a film with no such start may have missed as much.", "In PBEsol, Quantum ESPRESSO's energies for each area differ from VASP's by 1.1% on average, in 82 of our bare films.", "On average over the 28 of our bare La2O3 films that had both, one-shot HSE06 differs from self-consistent HSE06 by 0.1% in the energy for each area, +0.13 eV (+2.4%) in the ionisation energy and +0.15 eV (+3.5%) in the gap."], "thickness_at_the_crystal's_density_nm": 1.37, "r²SCAN+rVV10_phase": "Of the 70 bonds that its middle has as cut, it has broken 0, and it has made 0 new. As vectors they lie 0.12 Å from the crystal's. The coordination there is 5.9. So it keeps its phase.", "energies": {"about": "The film's energy over that of its crystal, for the area of its two faces, so it's their mean.", "surface_energy_J_per_m2": {"r²SCAN+rVV10": 1.315, "r²SCAN": 1.126, "PBEsol": 1.073, "LDA": 1.221, "one-shot HSE06": 1.042, "HSE06": 1.042, "spread_as_percent_of_the_main_value": 21}, "the_compound's_usual_phase": "hexagonal (P-3m1)", "the_film's_energy_over_that_phase's_crystal_meV_per_cation": {"r²SCAN+rVV10": 484.8, "r²SCAN": 415.3, "PBEsol": 395.7, "LDA": 450.3, "one-shot HSE06": 384.3, "HSE06": 384.3}}, "r²SCAN+rVV10_stress": {"about": "The film's stress beyond its crystal's, as the mean of its two faces. It's positive where a face would shrink, and x is along the cell's first axis.", "surface_stress_N_per_m": {"xx": -0.25, "yy": 1.53, "xy": 1.07}}, "levels_eV": {"the_top's_vacuum_over_the_bottom's": {"r²SCAN+rVV10": 0.01, "r²SCAN": 0.01, "PBEsol": 0.01, "LDA": 0.01, "HSE06": 0.01}, "about_the_edges": "Against the vacuum beside each face. The film's own edges are its last filled and first empty levels, wherever in the film they lie. The crystal's edges are those of the bulk, placed by the mean potential at the middle layers' cations, so they leave out surface states and confinement.", "the_film's_own_edges": {"r²SCAN+rVV10": {"top": {"ionisation_energy": 4.08, "electron_affinity": 0.92}, "bottom": {"ionisation_energy": 4.07, "electron_affinity": 0.91}, "gap": 3.16}, "one-shot HSE06": {"top": {"ionisation_energy": 4.8, "electron_affinity": 0.86}, "bottom": {"ionisation_energy": 4.79, "electron_affinity": 0.85}, "gap": 3.94}, "HSE06": {"top": {"ionisation_energy": 4.65, "electron_affinity": 0.86}, "bottom": {"ionisation_energy": 4.64, "electron_affinity": 0.86}, "gap": 3.78}}, "the_crystal's_edges": {"r²SCAN+rVV10": {"top": {"ionisation_energy": 4.38, "electron_affinity": 0.16}, "bottom": {"ionisation_energy": 4.37, "electron_affinity": 0.16}, "gap": 4.22}, "one-shot HSE06": {"top": {"ionisation_energy": 5.09, "electron_affinity": -0.32}, "bottom": {"ionisation_energy": 5.08, "electron_affinity": -0.33}, "gap": 5.41}, "HSE06": {"top": {"ionisation_energy": 4.95, "electron_affinity": -0.4}, "bottom": {"ionisation_energy": 4.94, "electron_affinity": -0.41}, "gap": 5.35}}}, "r²SCAN+rVV10_structure": {"about": "Coordinations are Hoppe's effective ones, with their weighted bond lengths. An anion's charge is Bader's, with its hydrogens'. A face's anions are those down to 1.2 Å under its outer layer of cations.", "space_group_within_0.05_A": "Pm", "its_cut_leaves_two_like_faces": true, "the_crystal": {"coordination": 6.0, "bond_A": 2.45, "bader_charge_e": 2.08, "anions": ["2 O on 4 cations at 2.38 Å, -1.36 e", "1 O on 6 cations at 2.71 Å, -1.43 e"]}, "layers_of_cations_from_the_top": {"coordination": [4.1, 6.4, 6.1, 5.7, 6.1, 6.4, 4.1], "bond_A": [2.33, 2.467, 2.454, 2.437, 2.454, 2.467, 2.33], "bader_charge_e": [2.03, 2.08, 2.08, 2.08, 2.08, 2.08, 2.03]}, "spacings_between_them_A": [1.866, 2.009, 1.963, 1.962, 2.01, 1.863], "their_changes_from_the_crystal's_percent": [-5.0, 2.3, -0.1, -0.1, 2.4, -5.1], "each_face's_anions_and_any_foreign_ones_inside": {"top": ["2 O on 3 cations at 2.37 Å, -1.37 e", "1 O on 4 cations at 2.50 Å, -1.40 e"], "bottom": ["2 O on 3 cations at 2.37 Å, -1.37 e", "1 O on 4 cations at 2.50 Å, -1.40 e"]}, "cell_A": [[6.079, 0.0, 0.0], [0.0, 6.803, 0.0], [0.0, 0.0, 26.2]], "fractional_positions": {"O": "0.8079 0.3732 0.7330; 0.3605 0.6304 0.7253; 0.9847 0.9787 0.7086; 0.3599 0.1797 0.6564; 0.6314 0.8293 0.6492; 0.0155 0.5046 0.6459; 0.9977 0.0074 0.5778; 0.6433 0.3345 0.5760; 0.3527 0.6673 0.5724; 0.3506 0.1710 0.5001; 0.9883 0.5007 0.5001; 0.6499 0.8412 0.5000; 0.3527 0.6667 0.4277; 0.6433 0.3338 0.4242; 0.9993 0.0073 0.4224; 0.0140 0.5055 0.3542; 0.6313 0.8302 0.3512; 0.3597 0.1803 0.3437; 0.9847 0.9785 0.2916; 0.3610 0.6301 0.2750; 0.8084 0.3729 0.2670", "La": "0.7363 0.6922 0.7242; 0.1812 0.3323 0.7215; 0.7505 0.1673 0.6518; 0.2377 0.8265 0.6514; 0.2460 0.3352 0.5760; 0.7514 0.6687 0.5739; 0.7537 0.1743 0.5001; 0.2439 0.8378 0.5000; 0.7514 0.6681 0.4262; 0.2459 0.3346 0.4241; 0.2378 0.8267 0.3488; 0.7503 0.1678 0.3482; 0.1815 0.3323 0.2785; 0.7370 0.6920 0.2763"}}, "run_times": ["a crystal's r²SCAN+rVV10 relaxation in VASP, with steps from PET-MAD (5 atoms): 461 s on 8 vCPUs (AMD EPYC).", "a search of the faces with the learned potential PET-MAD, 2 runs (35 atoms): 146 to 157 s each on 16 vCPUs (AMD EPYC).", "a film's r²SCAN+rVV10 relaxation in VASP, with steps from PET-MAD, 3 runs (35 atoms): 1,018 to 1,662 s each on 16 vCPUs (AMD EPYC, Intel Xeon).", "a film's single points in VASP, in r²SCAN+rVV10, r²SCAN, PBEsol and the LDA, with Bader's charges by critic2 (35 atoms): 764 s on 16 vCPUs (AMD EPYC).", "a film's one-shot HSE06 single point in VASP, after one in r²SCAN+rVV10 (35 atoms): 791 s on 16 vCPUs (AMD EPYC).", "a film's HSE06 single point in VASP, after one in r²SCAN+rVV10 (35 atoms): 6,253 s on 32 vCPUs (AMD EPYC).", "a crystal's single points in VASP, in r²SCAN+rVV10, r²SCAN, PBEsol and the LDA, with Bader's charges by critic2, 2 runs (5 atoms): 175 to 186 s each on 8 vCPUs (AMD EPYC).", "a crystal's one-shot HSE06 single point in VASP, after one in r²SCAN+rVV10, 2 runs (5 atoms): 112 to 155 s each on 8 vCPUs (AMD EPYC, Intel Xeon).", "a crystal's HSE06 single point in VASP, after one in r²SCAN+rVV10, 2 runs (5 atoms): 848 to 1,448 s each on 16 vCPUs (AMD EPYC)."]}